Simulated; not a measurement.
{"formula": "Na2GeOsO6", "space_group": "P1", "property": "Mössbauer parameters", "of": {"nucleus": "189Os"}, "method": {"name": "r²SCAN", "program": "dft", "known_error": "These runs use the DFT code's usual PAW data, as the ground state did."}, "notes": ["The parameters are for atoms at rest. Velocities are for the γ ray of 36.2 keV. The coupling is eQVzz, for the ground level's tabulated quadrupole moment Q of +860 mb (Stone, IAEA, INDC(NDS)-0833, 2021).", "The hyperfine field rests on the calculated magnetic order, leaves out its orbital and dipolar parts, which can be as large, and isn't given as a value. It has hardly been tested at this nucleus, and may be several times off.", "The isomer shift is against a source of ¹⁸⁹Ir, from the density at the nucleus by a straight line that is fitted to the measured shifts of 5 sites. So few sites, none of them in an alloy, make the known error itself unsure, and three of them are complex ions, which we calculated in salts of our own choice. We haven't compared this nucleus's calculated couplings with measured ones.", "Spin–orbit coupling is left out, which can move the gradients at and beside Os. In our tests it moved some heavy elements' by next to nothing, and Bi's in Bi₂Se₃ by over half.", "The gradients are those of the magnetic state, whose order, uneven filling of the orbitals or slight distortion can give a site a gradient or an asymmetry that the structure's symmetry forbids.", "The gradient at Os depends on how its open d shell is filled, which spin–orbit coupling, left out here, can change. In our tests on four salts of Fe with nearly degenerate d orbitals, the splittings were mostly 1.6 to 3 times too large.", "The remaining notes are on the crystal's structure and ground state.", "With spin–orbit coupling a gap in r²SCAN is usually too narrow, so it needn't be nearer the real one than the gap without.", "The magnetic orders were compared without spin–orbit coupling, which is strong on Os, and can change which is lowest.", "r²SCAN can choose the wrong magnetic order, or give one to a crystal that really has none."], "caution": "The crystal's structure or ground state is in some doubt; see the notes after the results.", "values": {"sites": {"Os": {"isomer_shift_mm_per_s": -1.02, "quadrupole_coupling_mm_per_s": -15.05, "Vzz_1e21_V_per_m2": -21.1, "asymmetry": 0.41, "Vzz_axis": "at 87° to its shortest bond (to O)", "contact_hyperfine_field_T": null}}}, "structure": {"cell": {"a": 5.028, "b": 5.187, "c": 5.934, "alpha": 92.47, "beta": 113.29, "gamma": 118.81}, "sites": [["Na", "1a", 0, 0, 0], ["Na", "1a", 0.4233, 0.7039, 0.1548], ["Ge", "1a", 0.3887, 0.1872, 0.5981], ["Os", "1a", 0.0363, 0.5263, 0.5624], ["O", "1a", 0.1646, 0.3709, 0.365], ["O", "1a", 0.2329, 0.3147, 0.7832], ["O", "1a", 0.4577, 0.9167, 0.7786], ["O", "1a", 0.559, 0.1628, 0.3733], ["O", "1a", 0.8559, 0.5267, 0.7893], ["O", "1a", 0.9604, 0.7897, 0.3774]], "relaxed_in": "r²SCAN", "starting_structure": "a calculated one, made by putting other elements into a structure from the Materials Project or the Crystallography Open Database and relaxing it with the learned potential PET-OMat"}, "ground_state": {"method": "r²SCAN", "program": "dft", "energy_above_hull_meV_per_atom": 32, "magnetic_order": "antiferromagnetic"}, "notes_on_the_results": {"notes": ["At Os the calculation gives a contact hyperfine field of size 60.8 T.", "By Löwdin's projections in the DFT code, Os's d orbitals hold 5.57 electrons, and dxy + dx²−y² − (dxz + dyz)/2 − dz² is −0.36, with z along the axis of Vzz. These counts move charge from anions to cations, so they compare only between sites with like neighbours, and to about 0.03 electron. A positive imbalance makes Vzz more positive, but uneven p orbitals, which aren't counted, often outweigh it.", "The remaining notes are on the crystal's structure and ground state.", "The crystal's relaxation began in space group R3 with 10 atoms in the primitive cell, and didn't keep that symmetry.", "Against the structure on which the magnetic orders were first compared, the lowest one's relaxation strains the crystal by up to 3.0% and shifts atoms by up to 0.09 Å.", "Without a U, the gap in r²SCAN of a compound with moments on an open d shell can be several times too narrow."]}, "run_times": {"this_property": ["r²SCAN single point with electric field gradients (20 atoms, 160 k-points, spin-polarised): 48 s on 16 vCPUs (Intel Xeon).", "r²SCAN single point (20 atoms, 160 k-points, spin-polarised): 41 s on 16 vCPUs (AMD EPYC).", "Together these used 24 vCPU-minutes."]}}